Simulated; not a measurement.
{"formula": "K3Ac2CdO6", "space_group": "C2/m", "property": "magnetic ground state among collinear orders", "method": {"name": "r²SCAN", "program": "dft", "known_error": "On oxides and halides that come out as metals without a U in our tests, it told rightly whether a magnet has a net moment or is an antiferromagnet in 25 of 44, and gave moments to 32 of 38 that have no magnetic order."}, "notes": ["The moments are spins alone, and a site's is that within a sphere whose radius is about 0.4 of its atom's shortest bond.", "A label such as O1 counts that element's sites, in the structure's order.", "The values with spin–orbit coupling rest on a further run, with no atom moved and the spins started along c. All the others leave it out.", "r²SCAN can give a metal moments that are too large, or that the real one lacks, and can choose the wrong order."], "caution": "Some of these results are doubtful; see the notes after them.", "values": {"magnetic_order": "ferromagnetic", "kind_of_order_is_decided_in_this_method": false, "net_moment_μB_per_formula_unit": 1.0, "magnetisation_T": 0.053, "site_moments_μB": {"Ac": 0.03, "O1": 0.06, "O2": 0.2}, "spin_polarisation_at_fermi_level_percent": -100, "whole_band_gap_of_the_insulating_spin_eV": 3.28, "with_spin_orbit": {"sizes_of_spin_moments_μB": {"O": {"from": 0.04, "to": 0.18}}, "net_spin_moment_μB_per_formula_unit": 0.84}, "without_it_on_the_same_k_points": {"sizes_of_spin_moments_μB": {"O": {"from": 0.06, "to": 0.2}}, "net_spin_moment_μB_per_formula_unit": 1.0}, "list_of_orders": [{"order": "parallel spins", "energy_meV_per_magnetic_atom": 0}, {"order": "spins opposed in none of the O2–O2 pairs at 3.38 Å, none at 3.70 Å and all at 4.24 Å", "energy_meV_per_magnetic_atom": 0.8}, {"order": "spins opposed in none of the O2–O2 pairs at 3.38 Å, all at 3.70 Å and none at 4.24 Å", "energy_meV_per_magnetic_atom": 2.5}, {"order": "spins opposed in none of the O2–O2 pairs at 3.38 Å, all at 3.70 Å and all at 4.24 Å", "energy_meV_per_magnetic_atom": 3.4}, {"order": "spins opposed in all of the O2–O2 pairs at 3.38 Å, none at 3.70 Å and all at 4.24 Å", "energy_meV_per_magnetic_atom": 12.3}]}, "structure": {"cell": {"a": 6.278, "b": 11.265, "c": 6.545, "beta": 106.82}, "sites": [["K", "2a", 0, 0, 0], ["K", "4g", 0, 0.3454, 0], ["Cd", "2d", 0, 0.5, 0.5], ["Ac", "4h", 0, 0.1657, 0.5], ["O", "4i", 0.2461, 0, 0.6951], ["O", "8j", 0.2375, 0.3356, 0.7079]], "relaxed_in": "r²SCAN", "starting_structure": "a calculated one from the Alexandria database"}, "ground_state": {"method": "r²SCAN", "program": "dft", "energy_above_hull_meV_per_atom": 86}, "notes_on_the_results": {"notes": ["By their coarse meshes of k-points, the list's energies can be several meV off.", "The polarisation is averaged over about 0.1 eV, and is negative since it favours the minority spin.", "The magnetic order is undecided, since the lowest states are too close to rank with confidence. One of them has opposed spins and no net moment, and the values are for another.", "This is the lowest state found from 18 collinear starts. The list's distances and energies, per magnetic atom, are from rougher runs with fewer k-points, on the structure relaxed from parallel spins. With the full k-points, and relaxed only where that promised a gain, the best other state lies 0.8 meV per magnetic atom higher. The list leaves out further states, from +14.9 up. The atoms that count as magnetic here are 2/3 of the O.", "The ground state's Fermi level lies about 0.2 eV below a gap of about 2.8 eV, with 1 hole between them for every 12 atoms. It is a half-metal, with its gap in the majority spin. The crystal's carriers and moments are those of holes in its anions' p bands. A functional without exact exchange spreads such holes too far, and so can a hybrid on the same symmetric structure. A real crystal would probably trap them, on single anions or in bonds between two, and not be a magnetic metal."]}}